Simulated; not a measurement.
{"formula": "Ba5GeSb2", "space_group": "Pnma", "property": "refractive index and optical absorption", "method": {"name": "r²SCAN+rVV10 by independent particles, moved to HSE06's gap, without excitons, local fields, phonons or spin–orbit coupling", "program": "dft", "known_error": "In our tests on 54 crystals with direct gaps over 1.2 eV, it missed the refractive index measured below the gap by 3% on average, while Abbe numbers were about a quarter too high, and absorption near the edge was often only half the measured."}, "notes": ["If p, d or f levels of Sb form a band edge, spin–orbit coupling mixes them, which can brighten a weak or forbidden transition, though not one that parity forbids.", "Coordinates of k are in the reciprocal axes of the conventional cell.", "The remaining notes are on the crystal's structure and ground state.", "Without spin–orbit coupling, a narrow gap in r²SCAN+rVV10 of a compound of Sb, Te, Hg or Tl can be too wide as well as too narrow."], "structure": {"cell": {"a": 14.012, "b": 10.415, "c": 8.897}, "sites": [["Ba", "4c", 0.0003, 0.25, 0.0561], ["Ba", "4c", 0.2165, 0.25, 0.3283], ["Ba", "4c", 0.2988, 0.25, 0.8497], ["Ba", "8d", 0.0759, 0.0264, 0.6827], ["Ge", "4c", 0.4885, 0.25, 0.0594], ["Sb", "8d", 0.1686, 0.5058, 0.0618]], "relaxed_in": "r²SCAN+rVV10", "starting_structure": "a guess, made by putting other elements into another crystal's structure, and relaxing or resizing it with learned potentials"}, "values": {"refractive_index_at_long_wavelengths": 3.52, "electronic_permittivity": 12.4, "refractive_index_at_589_nm": 3.38, "refractive_index_at_589_nm_by_polarisation": {"along a": 3.72, "along b": 3.18, "along c": 3.27}, "birefringence_at_long_wavelengths": 0.201, "birefringence_at_589_nm": 0.543, "abbe_number": null, "onset_of_direct_absorption_at_1_per_μm_eV": 0.94, "onset_above_band_gap_eV": 0.06, "onset_of_direct_absorption_at_10_per_μm_eV": 1.27, "direct_absorption_at_589_nm_per_μm": 42, "efficiency_of_an_ideal_solar_cell_0.5_μm_thick_by_direct_absorption_percent": 27.5}, "ground_state": {"method": "r²SCAN+rVV10", "program": "dft", "energy_above_hull_meV_per_atom": 0, "magnetic_order": "none"}, "notes_on_the_results": {"notes": ["Every transition is moved up by 0.14 eV, which makes the least direct gap 0.91 eV, as in HSE06. The band gap in HSE06 is 0.88 eV, and without phonons nothing is absorbed between the two.", "The transition across r²SCAN+rVV10's least direct gap, at a point near k = (0, 0, 0.13), is weak: its Kane energy 2|p|²/m is 0.38 eV, as a mean over polarisations (0.69 along a, 0.00 along b and 0.45 along c). That is summed over the 2 transitions within about 0.03 eV of the lowest. The first transition at that point whose mean Kane energy is 1 eV or more lies 0.53 eV higher.", "The polarisations' onsets lie close together: their spread, from where one reaches 1 per μm to where all do, is 0.06 eV.", "Up to 8 eV, the mean ε₂, smoothed by 0.1 eV, has a peak of 13 at 1.6 eV.", "Light of 589 nm lies above the direct gap, so the index there is the real part of a complex one, which we haven't tested and which can change fast with the wavelength. The mean index doesn't rise from 656 nm to 486, where it is 3.47 and 2.77, so it has no Abbe number.", "Sunlight (AM1.5G) offers 52.1 mA/cm² above the band gap of 0.88 eV, of which a film 500 nm thick on a mirror, with no reflection at its front, absorbs 50.4. With only the radiative loss of a perfect absorber with that gap, a film's efficiency would be 27.5%.", "The onsets share the error of HSE06's gap. In our tests on 27 semiconductors to which it gave under 1 eV, HSE06 missed the measured gap by 0.2 eV on average."]}, "run_times": {"this_property": ["HSE06 single point with band energies (32 atoms, 4 k-points, bands at 8 k-points): 59 s on 32 vCPUs (AMD EPYC).", "r²SCAN+rVV10 single point with independent-particle optics (32 atoms, 36 k-points, 503 bands, k·p interpolation between the k-points): 2.4 min on 16 vCPUs (AMD EPYC).", "r²SCAN+rVV10 single point with independent-particle optics (32 atoms, 36 k-points, 1 k-point for the optics, 156 empty bands): 80 s on 16 vCPUs (AMD EPYC).", "Together these used 92 vCPU-minutes."]}}